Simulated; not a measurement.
{"formula": "Tc2O7", "space_group": "Pbca", "property": "relaxed structure and formation energy", "method": {"name": "r²SCAN+rVV10", "program": "dft", "known_error": "On crystals of molecules or chains in our tests, it missed measured formation enthalpies by 0.07 eV per atom and volumes by 3% on average. Its competing phases and elements may have used any of our builds. Put on one zero, their energies agreed within 0.13 meV per atom in nine of ten, but about one magnetic run in fifty ended in another state."}, "notes": ["A learned potential took the relaxation's first steps, and DFT finished it. No distortion of lower symmetry was looked for, except any that an order of spins or orbitals brings, so the crystal may be unstable against one.", "The hull is built from a list of measured and predicted phases of these elements, in the same method. Most of those were relaxed by a learned potential and then loosely by DFT, which in a few left the potential's cell as it was.", "In our tests the cohesive energies of 22 transition metals missed by 0.4 eV per atom on average, and a compound carries its elements' errors in proportion.", "The density takes Tc's mass number as 98.", "The cohesive energy is relative to free atoms, and not to free molecules.", "A label such as O1 counts that element's sites, in the structure's order.", "The formation energy is relative to hcp Tc and O₂ molecules.", "Our list of phases has no other structure of this formula, so none was compared.", "Technetium has no stable isotope, so this crystal is radioactive.", "In a crystal of molecules, the gap in r²SCAN+rVV10 was typically 35 to 45% narrower than by G₀W₀ in our tests."], "values": {"formation_energy_eV_per_atom": -1.387, "energy_above_hull_meV_per_atom": 0, "cohesive_energy_eV_per_atom": 5.08, "band_gap_eV": 2.99, "gap_is_direct": true, "least_direct_gap_eV": 2.99, "density_g_per_cm3": 3.91, "volume_Å3_per_atom": 14.53, "magnetic_order": "none", "dimensions_of_bonding": 0, "is_polar": false, "nearest_neighbours_Å": {"Tc–O": 1.67}, "neighbours": {"Tc": "4 O at 1.67 to 1.85 Å [TcO₄ tetrahedron, uneven bonds, angles 107 to 113°]", "O1": "2 Tc at 1.85 Å (180° apart)", "O2": "1 Tc at 1.67 Å", "O3": "1 Tc at 1.69 Å", "O4": "1 Tc at 1.68 Å"}, "shortest_distances_of_other_pairs_Å": {"Tc–Tc": 3.69}, "lowest_mixture_of_other_formulas": [{"formula": "TcO3", "space_group": "Pm-3m", "share_of_atoms": 0.889, "formation_energy_eV_per_atom": -1.465, "structure_is_by_analogy": true}, {"formula": "O2", "space_group": "C2/m", "share_of_atoms": 0.111, "formation_energy_eV_per_atom": -0.068, "structure_is_from": "the Materials Project"}], "energy_above_that_mixture_meV_per_atom": -77}, "measured": ["Measured at an unlisted temperature: a = 5.617 Å, b = 13.756 Å and c = 7.439 Å (Krebs, Zeitschrift für anorganische und allgemeine Chemie 380, 146, 1971; COD 1527685). The relaxed volume is 9.0% smaller. In the measured cell, the relaxed fractional coordinates put every atom within 0.16 Å of its measured place.", "Measured: density 3.5 g/cm³.", "Measured: formation enthalpy -1112.9 kJ/mol (298 K).", "Measured: formation enthalpy -266 kcal/mol, or -1.28 eV/atom (298 K).", "Measured: formation enthalpy -266 kcal/mol (298 K).", "Measured: volume 15.97 Å³/atom (diffraction)."], "structure": {"cell": {"a": 5.401, "b": 13.681, "c": 7.081}, "sites": [["Tc", "8c", 0.2028, 0.1083, 0.018], ["O", "4a", 0, 0, 0], ["O", "8c", 0.0644, 0.2112, 0.9452], ["O", "8c", 0.0502, 0.5864, 0.8786], ["O", "8c", 0.1946, 0.6225, 0.2409]], "relaxed_in": "r²SCAN+rVV10", "before_relaxation": {"source": "a measured one from the Crystallography Open Database", "space_group": "Pbca", "cell": {"a": 5.617, "b": 13.756, "c": 7.439}, "sites": [["Tc", "8c", 0.1985, 0.1062, 0.0136], ["O", "4a", 0, 0, 0], ["O", "8c", 0.0607, 0.2067, 0.9415], ["O", "8c", 0.065, 0.585, 0.8777], ["O", "8c", 0.2056, 0.6209, 0.2214]]}}, "notes_on_the_results": {"notes": ["Its volume ends 9% smaller than in the measured structure from which it began. The calculation leaves out thermal and zero-point expansion.", "Through its 4 O, Tc shares a corner with 1 Tc (Tc–O–Tc 180°).", "The strongest bonds, judged by their lengths, form separate Tc₂O₇ groups, and the shortest contact between those is O–O at 2.70 Å.", "The relaxed crystal is itself among the listed phases, one from the Materials Project, and the Materials Project or the COD lists a sample in its space group.", "No moments survive from a start with parallel spins.", "The band gap is direct, at Γ."]}, "run_times": {"relaxation_and_ground_state": ["The learned potential PET-MAD, first guess at the structure, which DFT may not use (36 atoms): 20 s on 4 vCPUs (Intel Xeon).", "r²SCAN+rVV10 single point (36 atoms, 16 k-points, spin-polarised): 40 s on 4 vCPUs (Intel Xeon 6975P-C).", "r²SCAN+rVV10 relaxation, 2 runs (36 atoms): 26 s (80 k-points, 2 steps) and 35 s (16 k-points, 9 steps) on 16 vCPUs (Intel Xeon).", "r²SCAN+rVV10 single point with band energies (36 atoms, 24 k-points, bands at 42 k-points): 3 s on one H100 GPU.", "r²SCAN+rVV10 single point with band energies (36 atoms, 24 k-points, bands at 4 k-points): 27 s on 4 vCPUs (Intel Xeon 6975P-C).", "Together these used 22 vCPU-minutes and 3 s of an H100."]}}